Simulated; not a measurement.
{"formula": "Pb2Cu2Cl7", "space_group": "C2/m", "property": "relaxed structure and formation energy", "method": {"name": "r²SCAN+rVV10", "program": "dft"}, "notes": ["The values with spin–orbit coupling rest on a further run, with no atom moved and the spins started along c. All the others leave it out. In our tests on four compounds of Pb, formation energies lay 0.12 eV per atom below measured enthalpies on average without the coupling, and 0.03 below with it.", "The hull is built from a list of measured and predicted phases of these elements, in the same method. Most of those were relaxed by a learned potential and then loosely by DFT, which in a few left the potential's cell as it was.", "In our tests the cohesive energies of 22 transition metals missed by 0.4 eV per atom on average, and a compound carries its elements' errors in proportion.", "Without spin–orbit coupling, which lowers free atoms of Tl, Pb, Bi and Po, the cohesive energy is too high.", "A label such as Cl1 counts that element's sites, in the structure's order.", "The formation energy is relative to fcc Pb, fcc Cu and Cl₂ molecules.", "Our list of phases has no other structure of this formula, so none was compared.", "r²SCAN binds monovalent Cu in halides too weakly against divalent Cu and the metal, by 0.3 to 0.5 eV for each Cu atom in our tests against measurement. So it makes the real CuCl, CuBr and CuI unstable, and halides with less Cu too stable.", "Without a U, the gap in r²SCAN+rVV10 of a compound with moments on an open d shell can be several times too narrow.", "r²SCAN+rVV10 can choose the wrong magnetic order, or give one to a crystal that really has none."], "caution": "Some of these results are doubtful; see the notes after them.", "structure": {"cell": {"a": 8.948, "b": 10.493, "c": 6.458, "beta": 98.92}, "sites": [["Pb", "4g", 0, 0.2807, 0], ["Cu", "4i", 0.2427, 0, 0.4486], ["Cl", "2c", 0, 0, 0.5], ["Cl", "4i", 0.3703, 0, 0.7827], ["Cl", "8j", 0.2226, 0.3197, 0.7337]], "relaxed_in": "r²SCAN+rVV10", "before_relaxation": {"source": "a calculated one from the Alexandria database", "space_group": "C2/m", "cell": {"a": 9.093, "b": 11.498, "c": 6.457, "beta": 99.35}, "sites": [["Pb", "4g", 0, 0.3045, 0], ["Cu", "4i", 0.2308, 0, 0.4151], ["Cl", "2c", 0, 0, 0.5], ["Cl", "4i", 0.3866, 0, 0.7467], ["Cl", "8j", 0.2434, 0.3289, 0.7555]]}}, "values": {"formation_energy_eV_per_atom": -1.052, "energy_above_hull_meV_per_atom": 87, "cohesive_energy_eV_per_atom": 3.2, "band_gap_eV": 0.24, "gap_is_direct": false, "least_direct_gap_eV": 0.36, "density_g_per_cm3": 4.38, "volume_Å3_per_atom": 27.23, "magnetic_order": "ferromagnetic", "kind_of_order_is_decided_in_this_method": false, "net_moment_μB_per_formula_unit": 1.0, "formation_energy_with_spin_orbit_eV_per_atom": -0.997, "band_gap_with_spin_orbit_eV": 0.23, "dimensions_of_bonding": 3, "is_polar": false, "nearest_neighbours_Å": {"Cu–Cl": 2.25, "Pb–Cl": 2.85}, "neighbours": {"Pb": "6 Cl (2 at 2.85, 2 at 2.86 and 2 at 2.98 Å)", "Cu": "4 Cl (1 at 2.25, 2 at 2.27 and 1 at 2.28 Å) [CuCl₄ tetrahedron, angles 102 to 114°]", "Cl1": "2 Cu at 2.25 Å (180° apart)", "Cl2": "1 Cu at 2.28 Å and 2 Pb at 2.85 Å", "Cl3": "1 Cu at 2.27 Å and 2 Pb at 2.86 and 2.98 Å"}, "lowest_mixture_of_other_formulas": [{"formula": "PbCl2", "space_group": "Pnma", "share_of_atoms": 0.545, "formation_energy_eV_per_atom": -1.464, "structure_is_from": "the Materials Project"}, {"formula": "Cu3Cl4", "space_group": "I-42m", "share_of_atoms": 0.318, "formation_energy_eV_per_atom": -0.725, "structure_is_from": "OQMD"}, {"formula": "CuCl2", "space_group": "C2/m", "share_of_atoms": 0.136, "formation_energy_eV_per_atom": -0.804, "structure_is_from": "the Materials Project"}], "energy_above_that_mixture_meV_per_atom": 87}, "notes_on_the_results": {"notes": ["DFT reaches this structure both by itself and after a learned potential has taken the relaxation's first steps. No distortion of lower symmetry was looked for, except any that an order of spins or orbitals brings, so the crystal may be unstable against one.", "Another state ties with parallel spins, which are shown by convention.", "Through its 6 Cl, Pb shares edges with 3 Pb, and corners with 6 Cu. Through its 4 Cl, Cu shares corners with 6 Pb and 1 Cu (Cu–Cl–Cu 180°).", "The magnetic order is undecided, since the lowest states are too close to rank with confidence.", "The gap depends on the order: in r²SCAN+rVV10 and on the same k-points, another state, with opposed spins and no net moment, has a gap that is 0.14 eV wider.", "The band gap is indirect, from Γ to a point near k = (0.75, 0, −0.24). Both edges of the gap belong to the minority spin. The least direct gap within one spin lies at a point near k = (0.79, 0, −0.17). Here k is in the reciprocal axes of the conventional cell.", "Spin–orbit coupling changes the gap by at most a third, and on average narrows the direct gaps by under a third of the least one, so the bands are taken not to be inverted by it."], "on_the_method": {"known_error": "On compounds with a large volume per atom in our tests, it missed measured formation enthalpies by 0.06 eV per atom and volumes by 1.7% on average. Its competing phases and elements may have used any of our builds. Put on one zero, their energies agreed within 0.13 meV per atom in nine of ten, but about one magnetic run in fifty ended in another state."}}, "run_times": {"relaxation_and_ground_state": ["The learned potential PET-MAD, first guess at the structure, which DFT may not use (11 atoms): 8 s on 4 vCPUs (AMD EPYC).", "r²SCAN+rVV10 single point, 7 runs (11 atoms): from 11 s (48 k-points, light settings) to 22 s (36 k-points, spin-polarised) on 4 vCPUs (Intel Xeon), summing to 2.0 min.", "r²SCAN+rVV10 single point, 18 runs (spin-polarised): from 4 s (22 atoms, 24 k-points, light settings) to 40 s (44 atoms, 12 k-points, light settings) on 16 vCPUs, summing to 3.8 min.", "r²SCAN+rVV10 relaxation, 6 runs (spin-polarised): from 4 s (11 atoms, 36 k-points, 2 steps) to 30 s (22 atoms, 72 k-points, 2 steps) on 16 vCPUs, summing to 78 s.", "r²SCAN+rVV10 single point (11 atoms, 48 k-points, spin-polarised, light settings): 2.0 min on 4 vCPUs (Intel Xeon).", "r²SCAN+rVV10 single point (11 atoms, 60 k-points, spin-polarised, light settings): 22 s on 16 vCPUs (Intel Xeon).", "r²SCAN+rVV10 single point with band energies, 3 runs (11 atoms, spin-polarised): from 14 s (144 k-points, bands at 150 k-points) to 26 s (144 k-points, bands at 36 k-points) on 16 vCPUs, summing to 55 s.", "r²SCAN+rVV10+SOC single point with band energies, 2 runs (11 atoms, 48 k-points): 25 s (with a search for the band edges over many further k-points) and 33 s (bands at 17 k-points) on 16 vCPUs (Intel Xeon).", "Together these used 2.2 vCPU-hours."]}}